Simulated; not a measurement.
{"formula": "Ba2YCu3O6", "space_group": "P4/mmm", "property": "electric field gradients and quadrupole couplings", "method": {"name": "r²SCAN", "program": "dft", "known_error": "In our tests on 74 crystals, none a known magnet or with a U, 83 quadrupole couplings lay typically 10% from the measured ones, but small ones can be far off, and in four salts with nearly degenerate d orbitals Fe's Mössbauer splittings were mostly 1.6 to 3 times too large."}, "notes": ["The gradients are for atoms at rest. Vzz is the tensor's principal value of largest size. A coupling is the size of eQVzz/h, for the isotope's tabulated quadrupole moment Q (Stone, IAEA, INDC(NDS)-0833, 2021). A site's number counts its element's sites in the structure's order.", "The gradients are those of the magnetic state, whose order, uneven filling of the orbitals or slight distortion can give a site a gradient or an asymmetry that the structure's symmetry forbids. Where it makes a site's atoms differ, the largest is given. An NQR line leaves out the hyperfine field of that order, which would split it.", "The remaining notes are on the crystal's structure and ground state.", "r²SCAN can choose the wrong magnetic order, or give one to a crystal that really has none."], "caution": "The crystal's structure or ground state is in some doubt; see the notes after the results.", "values": {"sites": {"Ba": {"Vzz_1e21_V_per_m2": 13.7, "asymmetry": 0.0, "isotope": "137Ba", "quadrupole_coupling_size_MHz": 78.2, "highest_NQR_line_MHz": 39.1}, "Y": {"Vzz_1e21_V_per_m2": -2.03, "asymmetry": 0.0}, "Cu1": {"Vzz_1e21_V_per_m2": -10.2, "asymmetry": 0.0, "Vzz_axis": "along c (towards a neighbouring O)", "isotope": "63Cu", "quadrupole_coupling_size_MHz": 54.2, "highest_NQR_line_MHz": 27.1}, "Cu2": {"Vzz_1e21_V_per_m2": -5.08, "asymmetry": 0.0, "Vzz_axis": "along c", "isotope": "63Cu", "quadrupole_coupling_size_MHz": 27.0, "highest_NQR_line_MHz": 13.5}, "O1": {"Vzz_1e21_V_per_m2": 6.99, "asymmetry": 0.0, "isotope": "17O", "quadrupole_coupling_size_MHz": 4.33, "highest_NQR_line_MHz": 1.3}, "O2": {"Vzz_1e21_V_per_m2": 10.5, "asymmetry": 0.24, "isotope": "17O", "quadrupole_coupling_size_MHz": 6.47, "highest_NQR_line_MHz": 1.92}}}, "structure": {"cell": {"a": 3.841, "c": 11.934}, "sites": [["Ba", "2g", 0, 0, 0.3057], ["Y", "1a", 0, 0, 0], ["Cu", "1d", 0.5, 0.5, 0.5], ["Cu", "2h", 0.5, 0.5, 0.1346], ["O", "2h", 0.5, 0.5, 0.3495], ["O", "4i", 0, 0.5, 0.1203]], "relaxed_in": "r²SCAN", "starting_structure": "a calculated one from the Materials Project"}, "ground_state": {"method": "r²SCAN", "program": "dft", "energy_above_hull_meV_per_atom": 0, "magnetic_order": "antiferromagnetic"}, "notes_on_the_results": {"notes": ["By Löwdin's projections, Cu1's d orbitals hold 9.58 electrons, and dxy + dx²−y² − (dxz + dyz)/2 − dz² is +0.35, with z along the axis of Vzz; Cu2's d orbitals hold 9.33 electrons, and dxy + dx²−y² − (dxz + dyz)/2 − dz² is −0.49, with z along the axis of Vzz. These counts move charge from anions to cations, so they compare only between sites with like neighbours, and to about 0.03 electron. A positive imbalance makes Vzz more positive, but uneven p orbitals, which aren't counted, often outweigh it.", "The remaining notes are on the crystal's structure and ground state.", "Without a U, the gap in r²SCAN of a compound with moments on an open d shell can be several times too narrow."]}, "run_times": {"this_property": ["r²SCAN single point with electric field gradients (24 atoms, 100 k-points, spin-polarised): 12 s on 16 vCPUs (AMD EPYC).", "r²SCAN single point (24 atoms, 100 k-points, spin-polarised): 28 s on 16 vCPUs (Intel Xeon).", "Together these used 11 vCPU-minutes."]}}